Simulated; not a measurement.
{"formula": "BiScTe3", "space_group": "R3m", "property": "point defect", "of": {"defect": "Sc on Bi's site"}, "method": {"name": "HSE06 supercell at one k-point, with the atoms held where r²SCAN+rVV10 left them after a search in PBEsol, and corrected for its size", "program": "VASP 6.6.1, with our DFT code for the band gap and the permittivities, and pydefect 0.10.1 for the correction", "known_error": "This sort of defect wasn't checked systematically, but donors' levels deeper than 0.1 eV were 0.3 eV from measured ones on average, and anion vacancies' 0.5 eV."}, "notes": ["Charges from +2 to −2 were calculated, in a supercell of 50 atoms whose images lie 11.2 Å apart. There, at one mean-value k-point, away from Γ, VASP relaxed 15 defect structures with PBEsol, and then, with r²SCAN+rVV10, the best at each charge that the defect held. A relaxation stops, often at its first step in the second functional, once it is predicted to gain under 4 meV more in the first or 8 meV in the second, and that gain is counted. One that runs out of steps may have up to 50 meV left. The size correction (after Kumagai and Oba) uses a static permittivity of 17 to 43 by axis.", "Where Sc has a partly filled d or f shell, its levels are less sure, since its structures and spins come from semilocal functionals, and a hybrid too can misplace such a shell.", "An electron that might trap itself beside it wasn't sought. Only the nearest neighbours are listed, so longer bonds may be left out.", "The remaining notes are on the crystal's structure and ground state.", "Without spin–orbit coupling, the gap in r²SCAN+rVV10 of a compound of Pb, Bi or Po can be far wider than the real one, as it is in PbTe and Bi₂Te₃.", "With spin–orbit coupling a gap in r²SCAN+rVV10 is usually too narrow, so it needn't be nearer the real one than the gap without."], "values": {"host_band_gap_eV": 1.29, "stable_charges": [0], "transition_levels": []}, "structure": {"cell": {"a": 4.248, "c": 30.965}, "sites": [["Bi", "3a", 0, 0, 0], ["Sc", "3a", 0, 0, 0.2038], ["Te", "3a", 0, 0, 0.3895], ["Te", "3a", 0, 0, 0.5946], ["Te", "3a", 0, 0, 0.8221]], "relaxed_in": "r²SCAN+rVV10", "starting_structure": "a calculated one, made by putting other elements into a structure from the Materials Project or the Crystallography Open Database and relaxing it with the learned potential PET-OMat"}, "ground_state": {"method": "r²SCAN+rVV10", "program": "our DFT code", "energy_above_hull_meV_per_atom": 23, "magnetic_order": "none"}, "notes_on_the_results": {"notes": ["VASP then ran HSE06 on one of the defect's structures and on the perfect cell, with the atoms held. Those are the states that were stable in r²SCAN or might become so, with any other spin that lay lowest in PBEsol but that neither of the two could hold, and the hybrid hasn't tested any other charge. The valence-band top is the perfect cell's highest level, moved by r²SCAN's step from its k-point to the true top, and the gap of 1.3 eV is HSE06's by our DFT code. Spin–orbit coupling is left out, and may narrow that gap by up to about 1 eV.", "The defect is neutral at every Fermi level, with no level found in the gap. No positive state was found to be stable in the gap. No negative state was found to be stable in the gap.", "Counting from the valence-band top, the study from r²SCAN+rVV10's energies, in the same gap, has no level in the gap.", "At a charge of 0, it has 6 Te at 2.97 to 3.00 Å, where Bi had 6 Te at 3.01 to 3.32 Å, and lies 0.4 Å off the site."]}, "run_times": {"this_property": ["Our DFT code, r²SCAN single point, 2 runs (5 atoms): 5 s (64 k-points) and 17 s (338 k-points) on 4 vCPUs (Intel Xeon).", "Our DFT code, r²SCAN single point with band energies, 5 runs (5 atoms): from 4 s (121 k-points, bands at 4 k-points) to 8 s (64 k-points, bands at 49 k-points) on 4 vCPUs, summing to 30 s.", "Our DFT code, HSE06 single point with band energies (5 atoms, 100 k-points, bands at 3 k-points): 93 s on 16 vCPUs (AMD EPYC).", "Our DFT code, r²SCAN DFPT Γ-point phonons, permittivity and Born charges with their ground state (5 atoms, 169 k-points, further k-points of its own for the field's response): 38 s on 16 vCPUs (AMD EPYC).", "pydefect, finite-size charge corrections, 12 runs: 2 to 3 s each on 4 vCPUs (AMD EPYC), summing to 32 s.", "Its runs, timed or not, include those on the perfect crystal, and the semilocal search for the defect's structures."]}}